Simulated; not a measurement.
{"formula": "ScPaTi2O8", "space_group": "I-4", "property": "effective masses", "method": {"name": "r²SCAN without spin–orbit coupling or phonons, as the bare bands' conductivity masses, averaged over each edge's carriers at 300 K", "program": "The DFT code and BoltzTraP2 26.3.1"}, "notes": ["A carrier's mass is the harmonic mean over directions.", "The distance to the next band is the least at one k-point, among the states within 0.1 eV of the edge.", "Values are capped at 50 mₑ. A heavier mass is only rough, and the interpolation's noise can make it far too light.", "In reality an actinide's 5f bands are much changed by spin–orbit coupling and by correlation, which are left out, so the figures for any edge that is made of them are only a rough guide.", "Coordinates of k are in the reciprocal axes of the conventional cell.", "The remaining notes are on the crystal's structure and ground state.", "Few compounds of Pa have been made, so a missing competing phase is likelier than usual.", "Where empty 5f levels set the gap, that in r²SCAN can be far narrower than a hybrid functional's, and we haven't tested it against measurement.", "With spin–orbit coupling a gap in r²SCAN is usually too narrow, so it needn't be nearer the real one than the gap without."], "caution": "Some of these results are doubtful; see the notes after them.", "structure": {"cell": {"a": 5.044, "c": 10.629}, "sites": [["Sc", "2a", 0, 0, 0], ["Pa", "2c", 0, 0.5, 0.25], ["Ti", "2b", 0, 0, 0.5], ["Ti", "2d", 0, 0.5, 0.75], ["O", "8g", 0.1775, 0.2396, 0.8388], ["O", "8g", 0.1859, 0.7424, 0.413]], "relaxed_in": "r²SCAN", "starting_structure": "a calculated one from the Alexandria database"}, "values": {"electron_mass_mₑ": 10, "electron_masses_by_direction_mₑ": {"in the ab plane": 7.2, "along c": "over 50"}, "electron_density_of_states_mass_mₑ": 24, "effective_density_of_conduction_states_at_300_K_per_cm3": 2.9e+21, "conduction_bottom_at": "near k = (0.29, 0.53, 0)", "distance_to_the_next_conduction_band_eV": 0.02, "hole_mass_mₑ": 1.6, "hole_masses_by_direction_mₑ": {"in the ab plane": 1.8, "along c": 1.2}, "hole_density_of_states_mass_mₑ": 4.0, "effective_density_of_valence_states_at_300_K_per_cm3": 2e+20, "valence_top_at": "near k = (0.09, 0.57, 0)", "distance_to_the_next_valence_band_eV": 0.27}, "ground_state": {"method": "r²SCAN", "program": "dft", "energy_above_hull_meV_per_atom": 39, "magnetic_order": "none"}, "notes_on_the_results": {"notes": ["Electrons, whose edge lies at a point near k = (0.29, 0.53, 0): 7.19 mₑ in the ab plane and 51 along c, with a harmonic mean of 10.1. Their density-of-states mass, with all bands and valleys, is 23.9 mₑ. At the edge's own wavevector, the next band lies 0.08 eV higher. Among the states within 0.1 eV of the edge, that vertical distance falls to about 0.02 eV."], "on_the_method": {"known_error": "We have no test on bands as narrow as its electrons', whose masses depend strongly on the functional, and whose real carriers often hop as small polarons."}}, "run_times": {"this_property": ["r²SCAN single point with band energies, 2 runs (12 atoms, 75 k-points): 10 s (bands at 2 k-points) and 19 s (bands at 67 k-points) on 4 vCPUs (Intel Xeon).", "r²SCAN single point with band energies, 4 runs (12 atoms, 75 k-points): from 19 s (bands at 261 k-points) to 32 s (bands at 320 k-points) on 16 vCPUs (Intel Xeon), summing to 1.7 min.", "BoltzTraP2, band interpolation and Boltzmann transport (12 atoms, 9 bands, 569 irreducible k-points): 9 s on 4 vCPUs (Intel Xeon).", "Together these used 30 vCPU-minutes."]}}